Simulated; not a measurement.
{"property": "capture of carriers at a defect's level", "host": "Hf₀.₅Zr₀.₅O₂ in hafnia's polar orthorhombic form, with Hf and Zr in alternate (001) planes", "formula": "HfZrO4", "space_group": "Pc", "defect": "Si on a site of Hf", "symbol": "Si_Hf", "level": "(0/-1)", "method": "Every value is calculated by DFT, and not measured, in our plane-wave PAW DFT code. Each is under its method's name: the screened hybrid HSE06; DD-r²SCAN, which is r²SCAN with a share of 1/ε∞ = 0.205 of unscreened exact exchange; the middle-range hybrid HISS; or plain r²SCAN, whose gap is too narrow. The cell has 144 sites, on r²SCAN's lattice, with one mean-value k-point and smooth cutoffs centred on 510 eV (HSE06 and HISS) and 540 eV (DD-r²SCAN and r²SCAN). Each charge's start came from a search of many sites, shapes and spins in r²SCAN and HSE06, on an earlier build. HSE06 relaxed those starts. To find two states that a downhill path joins, one charge's structure is then given the other charge and relaxed. Each method relaxed both states at those spins, and followed each along the line through the minima, with closed shells kept unpolarised. Lower electronic states were searched for at both minima's structures, and not at the other points. The points take a looser SCF tolerance than the default, which moved a test's energy by under 0.2 meV. Where the carrier leaves its orbital on the defect, the difference of the two curves is extended as a straight line. Levels have Kumagai and Oba's correction (Phys. Rev. B 89, 195205), and count from that method's own band edges. The ions beyond the cell are added, as a second vibration that a point charge displaces, to the relaxation energies, Huang–Rhys factors, light, barriers and cross-sections. Cross-sections follow Alkauskas, Yan and Van de Walle (Phys. Rev. B 90, 075202), on each method's anharmonic curves. All take HSE06's electron–phonon coupling with the bands within 26 meV of the edge, uncorrected for the cell's charge, and a point charge's Sommerfeld factor at HSE06's harmonic mean mass. That analysis is by our own code. There is no spin–orbit coupling, dispersion term, vibrational entropy or narrowing of the gap by vibrations.", "lab_check": {"result": "This kind missed most of the marks that were set before it was compared with measurements. Only its levels passed. The figures are HSE06's, mostly for Si, Ge and GaN, and no gate oxide or silicon nitride was checked.", "levels": "Passed in HSE06 and DD-r²SCAN, and missed in the other two. 55 of 57 were found, and missed by 0.13 eV on average (10% of the gap), and by up to 0.67. DD-r²SCAN's missed by 0.13, HISS's by 0.18 and r²SCAN's by 0.28. Differences within a host missed by 0.14 eV, which is 90% of their mean size, though those over 0.2 eV had the right sign in 93% of pairs. The only three in oxides (Ga₂O₃ and ZnO) were all about 0.4 eV too shallow (34 to 71% of their depth). HSE06's gaps of GaN and AlN are 8% too narrow, and the other hybrids' 5 to 16% too wide. Oxides' gaps may be further off.", "relaxation_energies": "Missed. 20 were too large by 0.17 eV on average (53% of the measured mean), as an offset and not a factor, and the other hybrids' were larger still. In GaN about 0.07 eV of that comes from how the measured ones are defined. Changes within a host were good to 28%, and those over 0.1 eV had the right sign in 96% of pairs. Ten phonon energies were 37% too low, largely as they leave out the ions beyond the cell.", "light": "Missed. All 16 energies were too low, by 0.45 eV on average (17%; DD-r²SCAN's missed by 12% and HISS's by 11%) and by up to 1.3 in ZnO, though changes over 0.2 eV within a host all had the right sign. Ten widths in GaN were within 11% on average, but their order was unreliable.", "cross_sections": "Missed badly. 30 of 44 got a value. The 16 that release under three times their relaxation energy were off by a median factor of 10, and by up to 10⁵. The other 14 were off by a median factor of about 6,000, and by up to 10¹⁰ or more, nearly all too low, as were all 7 at attractive centres.", "barriers": "Missed. The cross-sections' own had a value for only 11, which missed by 0.02 eV on average, or as much as their size. Of the 16 classical barriers on the curves, 8 were under 0.1 eV, and the rest were 0.12 to 2.3 eV. So a high barrier or a small cross-section here doesn't show that the real capture is slow."}, "known_error": "A random sample, of 69 levels of 25 defects, was repeated in HSE06 in a cell about twice as large, at one k-point. In gaps over 2 eV the levels moved by 0.3% of the gap on average, the relaxation energies by 1.5% of their mean and the barriers by 5% of theirs. In narrower gaps those were 1.3%, 7% and 27%, the last mostly in a few cases. Cross-sections typically moved under twofold, but at worst by over 10⁵ (in Ge). By the later, fuller set of those repeats, about one in nine distances between the minima, and one in seven Huang–Rhys factors, moved by 10% or more. Searching 26 crossings in all coordinates changed their barriers by about 20% of their mean, and lowered 5 by over 0.1 eV. In a small cell, VASP's HSE06 repeated 172 sums of the two relaxation energies to 0.3% of their mean in the wider gaps, and to 0.5% in the narrower. In one more it ended in another electronic state, and was 55% higher. A barrier that rests on an extended curve is rough. Searching 61 defects again, with three times the random moves, found a lower state at 7 of their 183 stable charges (4%).", "definitions": "Q is the mass-weighted distance along the straight line from the higher charge's minimum (x = 0) to the lower's (x = 1). A charge's relaxation energy is its energy at the other's structure above its own minimum. Its phonon energy is from the cell's curvature along Q about that minimum, and its Huang–Rhys factor counts the phonons in its relaxation. A barrier on the curves is the least classical energy at which the two states meet, with the carrier at its band's edge. Tunnelling or a crossing off the line can make a real activation energy far lower, and a repulsive centre's field adds to it. Marcus's is (released − λ)²/4λ, for the mean relaxation energy λ, where the two are within twofold. A capture is inverted if it releases more than the final charge's relaxation energy. Light's energies are vertical ones, between the level and that band's edge. They're given where they lie in the gap and both charges keep the carrier on the defect, and don't show that it glows. A width is at half height, for a Gaussian. It takes one vibration along the line for all those in the cell, and so is narrower than they would give wherever soft and stiff ones both take part. A cross-section is for direct capture by many phonons alone, into one final structure, and is the coefficient over √(3kT/m), with the density-of-states mass. It leaves out capture through excited or hydrogen-like states, other vibrations, Auger capture and light, so a real one can be far larger. The carrier is taken to be in its band, though many oxides trap holes by themselves. A host's atom between the sites, with an empty site beside it, has sometimes just swung aside by about 1 Å, with its bonds whole. A small v is a vacancy.", "notes_with_values_in_HSE06_unless_they_name_another_method": ["In this host HSE06 traps a hole with no defect, about 0.35 eV from its band's edge. So a defect binds one only by as much as its level is deeper than that.", "Some of these results are doubtful; see the notes after them."], "band_gap_eV": {"HSE06": 5.62, "DD-r²SCAN": 6.33, "HISS": 6.49, "r²SCAN": 4.47}, "level_above_valence_band_eV": {"HSE06": 4.83, "DD-r²SCAN": 5.14, "HISS": 5.5, "r²SCAN": 4.02}, "distance_between_the_minima_u½Å": {"HSE06": 5.12, "DD-r²SCAN": 5.23, "HISS": 5.3, "r²SCAN": 4.85}, "longest_move_of_an_atom_Å": {"HSE06": 0.49, "DD-r²SCAN": 0.52, "HISS": 0.68, "r²SCAN": 0.45}, "part_of_each_relaxation_energy_from_ions_beyond_the_cell_eV": 0.29, "states": [{"charge": 0, "net_spin_μB": 0, "structure_in_HSE06": "One Si lies 0.57 Å from a 7-fold site of Hf, with 5 O at 1.67 to 1.98 Å.", "relaxation_energy_eV": {"HSE06": 2.1, "DD-r²SCAN": 2.17, "HISS": 2.32, "r²SCAN": 1.95}, "phonon_energy_meV": {"HSE06": 42, "DD-r²SCAN": 43, "HISS": 50, "r²SCAN": 41}, "Huang_Rhys_factor": {"HSE06": 46.0, "DD-r²SCAN": 47.0, "HISS": 44.0, "r²SCAN": 44.0}}, {"charge": -1, "net_spin_μB": 1, "structure_in_HSE06": "One Si lies 0.62 Å from a 7-fold site of Hf, with 3 O at 1.67 to 1.70 Å.", "relaxation_is_a_rough_one_from_an_extended_curve_in": "HSE06, DD-r²SCAN, HISS and r²SCAN", "relaxation_energy_eV": {"HSE06": 1.69, "DD-r²SCAN": 1.93, "HISS": 2.16, "r²SCAN": 1.47}, "phonon_energy_meV": {"HSE06": 26, "DD-r²SCAN": 27, "HISS": 31, "r²SCAN": 25}, "Huang_Rhys_factor": {"HSE06": 57.0, "DD-r²SCAN": 64.0, "HISS": 63.0, "r²SCAN": 50.0}}], "electron_capture": {"reaction": "Si_Hf(0) + e⁻ → Si_Hf(-1)", "centre": "neutral", "energy_released_eV": {"HSE06": 0.79, "DD-r²SCAN": 1.19, "HISS": 0.99, "r²SCAN": 0.44}, "barrier_rests_on_an_extended_curve_in": "HSE06, DD-r²SCAN, HISS and r²SCAN", "Marcus's_barrier_eV": {"HSE06": 0.16, "DD-r²SCAN": 0.09, "HISS": 0.17, "r²SCAN": 0.23}, "absorbed_light_that_frees_the_carrier_eV": {"HSE06": 2.88, "DD-r²SCAN": 3.35, "HISS": 3.32, "r²SCAN": 2.39}, "direct_multiphonon_cross_section_at_300_K_cm²": {"HSE06": 1.5e-18, "DD-r²SCAN": 3.5e-17, "r²SCAN": 8.3e-20}, "its_range_among_the_hybrids_in_decades": 1.4, "in_HSE06": {"coupling_eV_per_u½Å": 0.0064, "coupling_taken_at": "Si_Hf(-1)", "Sommerfeld_factor_at_300_K": 1.0, "coefficient_at_300_K_cm³_per_s": 1.3e-11, "cross_section_cm²": {"150 K": 2.9e-20, "450 K": 9.5e-18}, "its_activation_energy_near_300_K_eV": 0.13}}, "hole_capture": {"reaction": "Si_Hf(-1) + h⁺ → Si_Hf(0)", "centre": "attractive", "energy_released_eV": {"HSE06": 4.83, "DD-r²SCAN": 5.14, "HISS": 5.5, "r²SCAN": 4.02}, "barrier_on_the_curves_eV": {"HSE06": "not found, as the level stops moving", "DD-r²SCAN": "not found, as the level stops moving", "HISS": "not found, as the level stops moving"}, "Marcus's_barrier_eV": {"HSE06": 1.14, "DD-r²SCAN": 1.17, "HISS": 1.18, "r²SCAN": 0.78}, "emitted_light_eV": {"HSE06": 2.74, "DD-r²SCAN": 2.98, "HISS": 3.18, "r²SCAN": 2.08}, "its_width_at_0_K_eV": {"HSE06": 0.47, "DD-r²SCAN": 0.47, "HISS": 0.46, "r²SCAN": 0.48}, "doubts_on_the_cross_section": "An attractive centre often captures much faster through its hydrogen-like states.", "direct_multiphonon_cross_section_at_300_K_cm²": {"r²SCAN": "under 1e-24"}, "in_HSE06": {"coupling_eV_per_u½Å": 0.018, "coupling_taken_at": "Si_Hf(-1)", "Sommerfeld_factor_at_300_K": 9.0}}, "agreement_between_methods": {"the_level_lies": {"in the gap's upper half": "HSE06, DD-r²SCAN, HISS and r²SCAN"}, "the_electron's_capture_is": {"not inverted": "HSE06, DD-r²SCAN, HISS and r²SCAN"}, "the_hole's_capture_is": {"inverted": "HSE06, DD-r²SCAN, HISS and r²SCAN"}, "range_of_λ_among_the_hybrids_as_percent_of_its_mean": 17}, "atoms_in_HSE06": {"orbital_that_takes_the_carrier": "By Löwdin's projections at x = 0.4 and one k-point, which can make like atoms differ, it has 44% on Si1 (mostly s) and 6% on Zr1 (mostly d), and 6% on the half of the atoms that is furthest from the defect.", "bonds_and_near_distances_that_change_most_Å_from_0_to_-1": ["O4–Si1 1.803 → 2.642", "O5–Si1 1.978 → 2.588", "Zr3–O4 2.491 → 2.128", "Hf1–O4 2.403 → 2.155", "Zr4–O2 2.474 → 2.241", "Zr1–O4 2.220 → 2.078"], "columns": "atom | place at x = 0, in Å from the defect's middle | move to x = 1, in Å | moments at x = 0 and 1, in μB | Bader charges likewise", "nearest_atoms": ["Si1 | 0.00 0.00 0.00 | 0.08 0.25 -0.35 | 0.00 0.55 | 3.25 2.51", "O1 | 0.37 0.72 1.46 | 0.01 0.01 -0.23 | 0.00 0.04 | -1.53 -1.54", "O2 | -0.95 1.14 -0.87 | 0.03 0.25 -0.17 | 0.00 0.07 | -1.54 -1.55", "O3 | 1.43 0.54 -0.93 | 0.12 0.14 -0.17 | 0.00 0.05 | -1.52 -1.55", "O4 | -1.29 -1.10 0.61 | -0.34 -0.25 0.26 | 0.00 0.04 | -1.50 -1.33", "O5 | 1.10 -1.48 0.72 | 0.09 -0.26 0.17 | 0.00 0.03 | -1.44 -1.35", "Zr1 | -0.43 -2.60 2.00 | -0.04 -0.02 0.03 | 0.00 0.01 | 2.74 2.73", "Zr2 | 2.12 -0.40 -2.92 | 0.04 -0.01 -0.06 | 0.00 0.01 | 2.75 2.75", "Zr3 | -3.10 -0.27 2.10 | 0.02 -0.08 -0.04 | 0.00 0.01 | 2.73 2.73", "Zr4 | -0.41 2.34 -2.96 | -0.01 0.03 -0.03 | 0.00 0.01 | 2.74 2.73", "Hf1 | -2.75 -2.66 -0.49 | 0.00 0.01 0.07 | 0.00 0.01 | 2.77 2.78"]}, "curves_in_HSE06": {"columns": "x | Q in u½Å | the cell's energy in eV above its own minimum, of Si_Hf(0) | of Si_Hf(-1). Brackets mark a point that the curve leaves out, as one charge's electrons are changing their state there or before it, and a dash one that wasn't obtained.", "points": ["-0.50 | -2.54 | 2.666 | (3.393)", "-0.40 | -2.03 | 1.454 | (2.188)", "-0.28 | -1.46 | 0.633 | (1.375)", "-0.20 | -1.03 | 0.277 | (1.023)", "0.00 | 0.00 | 0.000 | (0.750)", "0.20 | 1.02 | 0.160 | (0.778)", "0.60 | 3.07 | 0.917 | 0.298", "0.80 | 4.09 | 1.353 | 0.082", "1.00 | 5.12 | 1.809 | 0.000", "1.27 | 6.48 | 2.489 | 0.168", "1.50 | 7.67 | 3.212 | 0.619", "1.74 | 8.88 | 4.170 | 1.413", "1.98 | 10.13 | 5.459 | 2.608"]}, "host_crystal": {"primitive_cell_Å": ["0.0000 5.0511 0.0000", "-0.0077 0.0000 5.0781", "5.2654 0.0000 -0.0080"], "supercell_matrix": [[-2, 1, -1], [1, -2, -1], [-1, -2, 1]], "nearest_image_Å": 12.5, "means_over_directions_in_r²SCAN": {"optical_permittivity": 4.88, "static_permittivity": 23.6, "mean_longitudinal_optical_phonon_meV": 83}, "masses_of_one_band_and_valley_in_HSE06": {"electron": {"density_of_states": 1.8, "harmonic_mean": 1.8}, "hole": {"density_of_states": 2.5, "harmonic_mean": 1.7}}}, "notes_on_the_results": {"notes_with_values_in_HSE06_unless_they_name_another_method": ["This Si_Hf(0) lies 0.11 eV above the lowest that was found at that charge, and so is metastable. The level between the two charges' lowest states is at 4.94 eV from the valence band's edge.", "In HSE06, DD-r²SCAN and HISS the level stops moving along the line before it reaches the valence band. An excited state, which an extended curve may follow, or other motions could still take it there, so this doesn't show that holes are captured slowly.", "In HISS an atom ended over 0.25 Å from its start, so the values are for another structure than HSE06's.", "In HISS an atom moves by over 0.6 Å, so one straight vibration describes the change only roughly."]}, "run_times": ["HSE06 relaxation and search for lower electronic states in our DFT code, 4 runs (144 atoms): 25 to 61 s each on one H100.", "HSE06 in our DFT code: both charges' relaxations, the points of both curves, and the searches for lower electronic states (144 atoms): 213 s on one H100.", "HSE06 relaxation of the perfect supercell, and band edges in the primitive cell, in our DFT code (144 atoms): 24 s on one H200.", "HSE06 electron–phonon couplings with the band edges in our DFT code (144 atoms): 97 s on one H100.", "DD-r²SCAN in our DFT code: both charges' relaxations, the points of both curves, and the searches for lower electronic states (144 atoms): 285 s on one H100.", "DD-r²SCAN relaxation of the perfect supercell, and band edges in the primitive cell, in our DFT code (144 atoms): 24 s on one H200.", "HISS in our DFT code: both charges' relaxations, the points of both curves, and the searches for lower electronic states (144 atoms): 277 s on one H100.", "HISS relaxation of the perfect supercell, and band edges in the primitive cell, in our DFT code (144 atoms): 34 s on one H200.", "r²SCAN in our DFT code: both charges' relaxations, the points of both curves, and the searches for lower electronic states (144 atoms): 962 s on 32 vCPUs (AMD EPYC 9755).", "r²SCAN relaxation of the perfect supercell, and band edges in the primitive cell, in our DFT code (144 atoms): 17 s on 32 vCPUs (AMD EPYC)."]}